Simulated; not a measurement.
{"formula": "LiPmSmZn", "space_group": "P4mm", "property": "relaxed structure and formation energy", "method": {"name": "r²SCAN", "program": "our DFT code", "known_error": "On compounds of trivalent lanthanides with 4f in the core in our tests, it missed measured volumes by 1.5% and five formation enthalpies by 0.1 eV per atom on average. Its competing phases and elements may have used any of our builds. Put on one zero, their energies agreed within 0.13 meV per atom in nine of ten, but about one magnetic run in fifty ended in another state."}, "notes": ["A learned potential took the relaxation's first steps, and DFT finished it. No distortion of lower symmetry was looked for, except any that an order of spins or orbitals brings, so the crystal may be unstable against one.", "The hull is built from a list of measured and predicted phases of these elements, in the same method. Most of those were relaxed by a learned potential and then loosely by DFT, which in a few left the potential's cell as it was.", "The density takes Pm's mass number as 145.", "The states at the Fermi level are averaged over about 0.1 eV.", "Our list of phases has no other structure of this formula, so none was compared.", "Pm and Sm are calculated as trivalent, with their 4f electrons held in the core, so those moments and levels are left out. Their PAW files are pslibrary's, regenerated with an added f projector that was set by agreement with VASP.", "Promethium has no stable isotope, so this crystal is radioactive."], "caution": "Some of these results are doubtful; see the notes after them.", "values": {"formation_energy_eV_per_atom": -0.144, "energy_above_hull_meV_per_atom": 44, "band_gap_eV": 0.0, "states_at_fermi_level_per_eV_per_atom": 0.8, "unenhanced_sommerfeld_coefficient_mJ_per_K2_per_mol_of_atoms": 1.88, "density_g_per_cm3": 5.92, "volume_Å3_per_atom": 25.77, "magnetic_order_without_4f_moments": "ferromagnetic", "kind_of_order_is_decided_in_this_method": false, "net_moment_without_4f_moments_μB_per_formula_unit": 0.34, "dimensions_of_bonding": 3, "is_polar": true, "nearest_neighbours_Å": {"Sm–Zn": 3.1, "Pm–Zn": 3.13, "Li–Sm": 3.32}, "neighbours": {"Li": "4 Sm at 3.32 Å and 4 Pm at 3.35 Å", "Pm": "4 Zn at 3.13 Å, 4 Li at 3.35 Å, 1 Sm at 3.36 Å and 4 Pm at 3.71 Å", "Sm": "4 Zn at 3.10 Å, 4 Li at 3.32 Å, 1 Pm at 3.36 Å and 4 Sm at 3.71 Å", "Zn": "4 Sm at 3.10 Å and 4 Pm at 3.13 Å"}, "shortest_distances_of_other_pairs_Å": {"Li–Zn": 3.7, "Li–Li": 3.71, "Zn–Zn": 3.71}, "lowest_mixture_of_other_formulas": [{"formula": "Pm9Zn4", "space_group": "I4/m", "share_of_atoms": 0.325, "formation_energy_eV_per_atom": -0.235, "structure_is_by_analogy": true}, {"formula": "Sm9Zn4", "space_group": "I4/m", "share_of_atoms": 0.325, "formation_energy_eV_per_atom": -0.235, "structure_is_by_analogy": true}, {"formula": "Li", "share_of_atoms": 0.25}, {"formula": "PmSmZn2", "space_group": "Fm-3m", "share_of_atoms": 0.1, "formation_energy_eV_per_atom": -0.35, "structure_is_from": "the Materials Project"}], "energy_above_that_mixture_meV_per_atom": 44}, "structure": {"cell": {"a": 3.712, "c": 7.48}, "sites": [["Li", "1a", 0, 0, 0], ["Pm", "1b", 0.5, 0.5, 0.2779], ["Sm", "1b", 0.5, 0.5, 0.7271], ["Zn", "1a", 0, 0, 0.5057]], "relaxed_in": "r²SCAN", "before_relaxation": {"source": "a calculated one from the Alexandria database", "space_group": "P4mm", "cell": {"a": 3.717, "c": 7.433}, "sites": [["Li", "1a", 0, 0, 0], ["Pm", "1b", 0.5, 0.5, 0.2691], ["Sm", "1b", 0.5, 0.5, 0.7348], ["Zn", "1a", 0, 0, 0.5041]]}}, "notes_on_the_results": {"notes": ["Its only moments lie outside the 4f shells of Pm and Sm. The real crystal's order would be set by the 4f moments, which are left out.", "The formation energy is relative to bcc Li, double hcp Pm, rhombohedral Sm (with weak antiferromagnetic 5d moments in r²SCAN; another order or stacking of that metal may lie slightly lower) and hcp Zn.", "Formation energies here have false steps from one lanthanide to the next. The energy above the hull mostly cancels these steps. These calculations overstate the lanthanides' contraction.", "The magnetic order is undecided, since the lowest states are too close to rank with confidence. DFT often gives a metal weak moments, outside its 4f shells, that the real one lacks, so this one's may not be real. In the real crystal, ordered 4f spins can induce such weak moments, and set their order."]}, "run_times": {"relaxation_and_ground_state": ["The learned potential PET-OMat, first guess at the structure, which DFT may not use (4 atoms): 29 s on 4 vCPUs (AMD EPYC).", "Our DFT code, r²SCAN single point, 11 runs: from 10 s (4 atoms, 294 k-points, light settings) to 2.0 min (8 atoms, 192 k-points, spin-polarised, light settings) on 4 vCPUs (Intel Xeon), summing to 7.8 min.", "Our DFT code, r²SCAN relaxation (4 atoms, 384 k-points, spin-polarised, 5 steps): 77 s on 4 vCPUs (Intel Xeon).", "Our DFT code, r²SCAN relaxation, 2 runs (4 atoms, 1,944 k-points): 24 s (6 steps) and 62 s (spin-polarised, 5 steps) on 16 vCPUs (Intel Xeon).", "Our DFT code, r²SCAN single point with band energies (4 atoms, 1,944 k-points, bands at 205 k-points, spin-polarised): 21 s on 16 vCPUs (AMD EPYC).", "Together these used 67 vCPU-minutes."]}}